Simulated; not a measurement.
{"formula": "Pd3AuZn8", "space_group": "C2/m", "property": "relaxed structure and formation energy", "method": {"name": "r²SCAN", "program": "dft", "known_error": "On alloys and other crystals with few anions or none in our tests, it missed measured formation enthalpies by 0.05 eV per atom and volumes by 1.5% on average. Its competing phases and elements may have used any of our builds. Put on one zero, their energies agreed within 0.13 meV per atom in nine of ten, but about one magnetic run in fifty ended in another state."}, "notes": ["A learned potential took the relaxation's first steps, and DFT finished it. No distortion of lower symmetry was looked for, except any that an order of spins or orbitals brings, so the crystal may be unstable against one.", "The values with spin–orbit coupling rest on a further run, with no atom moved. All the others leave it out.", "The hull is built from a list of measured and predicted phases of these elements, in the same method. Most of those were relaxed by a learned potential and then loosely by DFT, which in a few left the potential's cell as it was.", "In our tests the cohesive energies of 22 transition metals missed by 0.4 eV per atom on average, and a compound carries its elements' errors in proportion.", "The states at the Fermi level are averaged over about 0.1 eV.", "A label such as Pd1 counts that element's sites, in the structure's order.", "The formation energy is relative to fcc Pd (ferromagnetic in r²SCAN, unlike the real metal; the moments lower that metal by about 10 meV per Pd atom), fcc Au and hcp Zn.", "Our list of phases has no other structure of this formula, so none was compared."], "values": {"formation_energy_eV_per_atom": -0.325, "energy_above_hull_meV_per_atom": 64, "cohesive_energy_eV_per_atom": 2.62, "band_gap_eV": 0.0, "states_at_fermi_level_per_eV_per_atom": 0.28, "unenhanced_sommerfeld_coefficient_mJ_per_K2_per_mol_of_atoms": 0.66, "density_g_per_cm3": 10.1, "volume_Å3_per_atom": 14.24, "magnetic_order": "none", "formation_energy_with_spin_orbit_eV_per_atom": -0.327, "band_gap_with_spin_orbit_eV": 0.0, "states_at_fermi_level_with_spin_orbit_per_eV_per_atom": 0.28, "dimensions_of_bonding": 3, "is_polar": false, "nearest_neighbours_Å": {"Zn–Zn": 2.48, "Pd–Zn": 2.62, "Au–Zn": 2.73}, "neighbours": {"Pd1": "10 Zn (2 at 2.62, 4 at 2.68 and 4 at 2.95 Å) and 2 Au at 2.76 Å", "Pd2": "12 Zn at 2.62 to 3.02 Å and 2 Pd at 2.76 Å", "Au": "12 Zn (6 at 2.73, 4 at 2.90 and 2 at 3.05 Å) and 2 Pd at 2.76 Å", "Zn1": "5 Zn at 2.48 to 2.77 Å, 5 Pd (3 at 2.62 and 2 at 3.02 Å) and 1 Au at 3.05 Å", "Zn2": "5 Zn at 2.48 to 2.77 Å, 4 Pd (2 at 2.63 and 2 at 2.91 Å) and 1 Au at 2.73 Å", "Zn3": "5 Zn at 2.52 to 2.76 Å, 4 Pd at 2.65 to 2.96 Å and 2 Au at 2.73 and 2.90 Å"}, "lowest_mixture_of_other_formulas": [{"formula": "PdZn3", "space_group": "I4/mmm", "share_of_atoms": 0.667, "formation_energy_eV_per_atom": -0.376, "structure_is_from": "the Materials Project"}, {"formula": "PdZn", "space_group": "P4/mmm", "share_of_atoms": 0.167, "formation_energy_eV_per_atom": -0.596, "structure_is_from": "the Materials Project"}, {"formula": "AuZn", "space_group": "P2_13", "share_of_atoms": 0.167, "formation_energy_eV_per_atom": -0.232, "structure_is_by_analogy": true}], "energy_above_that_mixture_meV_per_atom": 64}, "structure": {"cell": {"a": 5.51, "b": 8.389, "c": 7.396, "beta": 88.58}, "sites": [["Pd", "2a", 0, 0, 0], ["Pd", "4h", 0, 0.2452, 0.5], ["Au", "2b", 0, 0.5, 0], ["Zn", "4i", 0.1804, 0, 0.6691], ["Zn", "4i", 0.3165, 0, 0.3464], ["Zn", "8j", 0.2038, 0.2465, 0.171]], "relaxed_in": "r²SCAN", "before_relaxation": {"source": "a calculated one from the Alexandria database", "space_group": "C2/m", "cell": {"a": 5.571, "b": 8.684, "c": 7.337, "beta": 91.78}, "sites": [["Pd", "2a", 0, 0, 0], ["Pd", "4h", 0, 0.2451, 0.5], ["Au", "2b", 0, 0.5, 0], ["Zn", "4i", 0.1812, 0, 0.6705], ["Zn", "4i", 0.3158, 0, 0.3454], ["Zn", "8j", 0.2003, 0.2463, 0.1721]]}}, "notes_on_the_results": {"notes": ["The AuZn in the mixture lies 10 meV per atom below a measured form, which is in space group Pm-3m (COD 1510322).", "No lower state came from starting with parallel spins."]}, "run_times": {"relaxation_and_ground_state": ["The learned potential PET-MAD, first guess at the structure, which DFT may not use (12 atoms): 15 s on 4 vCPUs (AMD EPYC).", "r²SCAN single point, 2 runs (12 atoms): 15 s (245 k-points, light settings) and 21 s (60 k-points, spin-polarised) on 4 vCPUs.", "r²SCAN single point, 3 runs (12 atoms): from 9 s (245 k-points, spin-polarised, light settings) to 29 s (540 k-points) on 16 vCPUs, summing to 49 s.", "r²SCAN relaxation, 2 runs (12 atoms): 11 s (240 k-points, 5 steps) and 24 s (540 k-points, 7 steps) on 16 vCPUs (AMD EPYC).", "r²SCAN single point with band energies (12 atoms, 294 k-points, bands at 330 k-points): 19 s on 16 vCPUs (AMD EPYC).", "r²SCAN single point with density of states (12 atoms, 144 k-points, 1,152-point k-mesh for the density of states): 14 s on 16 vCPUs (AMD EPYC).", "r²SCAN+SOC single point with density of states (12 atoms, 144 k-points, 1,152-point k-mesh for the density of states): 58 s on 16 vCPUs (AMD EPYC).", "Together these used 50 vCPU-minutes."]}}